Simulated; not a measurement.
{"material": "amorphous Al₀.₉Sm₀.₁O₁.₅ on GaN", "family": "amorphous insulators on GaN and silicon carbide", "design": {"channel": "GaN", "host": "Al", "guest": "Sm", "share": 0.1, "nitrogen": 0}, "what": "one periodic stack of amorphous Al₀.₉Sm₀.₁O₁.₅ and GaN(0001), with two interfaces", "formula": "Al45Ga120Sm5H18N120O84", "method": "Quenched from the melt with the learned potential PET-MAD, and partly relaxed in r²SCAN (our DFT code) with the channel's inner planes held. The barriers use this stack's line-up, HSE06 edges for the channel, and dielectric-dependent PBE0 edges for the vibrating glass. The channel is two mirrored halves, whose backs are capped with hydrogen and face each other across a gap.", "check_against_measurements": {"summary": "Barriers for holes were compared with 18 photoemission values from three groups, mostly of simple oxides on GaN. A change of insulator within one group's values was 0.63 eV off, against 1.03 eV for predicting no change, but among the metal oxides alone it was hardly better than predicting no change. Barriers for electrons failed the same check (1.6 eV off, no better than no change), and oxynitrides, the interface's own dipole and the other properties are unchecked.", "properties": {"barrier for holes": {"bar": "missed, with an error in a change of 0.63 eV, where 0.5 was allowed and predicting no change gives 1.03", "least_change_taken_as_resolved": "0.65 eV"}}, "failed": {"barrier for electrons": "an error in a change of 1.63 eV, against a bar of 0.50 and 1.60 for predicting no change"}}, "known_limit": "Against 12 measured cases on GaN and SiC, ten of this method's conduction edges were within about 0.8 eV, as often high as low. MgO's was about 3 eV too low, and that of an oxide of Al and Ti 1.5 eV too high. So a change in the barrier for electrons between insulators was no better than predicting none. Where our DFT code holds a lanthanide's 4f shell in the core, it uses pslibrary's PAW files with an added f projector. That projector was set by agreement with VASP, so a repeat in VASP isn't wholly independent.", "caveats": ["The learned potential treated Sm as Y. DFT has Sm with its 4f shell in the core, so the edges leave out any 4f levels.", "By our own rule, a cell is partly crystallised if its cations' strongest Bragg peak is over half a perfect crystal's. Glassy ones have 0.15 to 0.4 of it, and some lie between.", "The hybrid's gaps of these glasses can miss those of real films by about 2 eV either way. Silica's is 9.9 eV against a measured 8.9 (Afanas'ev and Stesmans, 2000), and MgO's barriers on GaN are 2.3 eV for holes and 0.1 for electrons, against a measured 1.2 and 2.8 (Supardan and colleagues, 2019)."], "against_photoemission": "This very pair wasn't compared. In the check's Al₂O₃ on GaN, the insulator's conduction edge over the channel's valence edge is 0.13 eV above the median of 3 series of measurements (whose values span 0.8 eV), and the barrier for holes is within 0.1 eV of the median of 2 series of measurements (whose values span 0.8 eV). This design may miss by another amount.", "quench_ps": 13.8, "partly_crystallised": false, "strongest_bragg_peak_of_the_cations": 0.22, "barriers_ev": {"electrons": 2.427, "holes": 1.512}, "r2scan_gap_at_one_k_point_ev": 2.422, "largest_force_left_ev_angstrom": 0.068, "structure_from_learned_potential": {"lattice_angstrom": [[9.567, 5.524, 0.0], [-9.567, 5.524, 0.0], [0.0, 0.0, 45.781]], "sites_fractional": [["Ga", 0.0055, 0.4993, 0.6151], ["Ga", 0.1748, 0.8396, 0.6139], ["Ga", 0.0088, 0.0097, 0.6115], ["Ga", 0.1728, 0.3379, 0.6108], ["Ga", 0.3394, 0.6696, 0.6121], ["Ga", 0.3414, 0.1696, 0.6101], ["Ga", 0.5095, 0.5031, 0.6124], ["Ga", 0.67, 0.8352, 0.611], ["Ga", 0.5037, 0.997, 0.612], ["Ga", 0.6723, 0.3344, 0.615], ["Ga", 0.8426, 0.674, 0.6114], ["Ga", 0.8367, 0.1669, 0.6129], ["N", 0.1681, 0.669, 0.6005], ["N", 0.3375, 0.9996, 0.5979], ["N", 0.1751, 0.173, 0.5978], ["N", 0.342, 0.5032, 0.5986], ["N", 0.5036, 0.8331, 0.5974], ["N", 0.5094, 0.3373, 0.5985], ["N", 0.6745, 0.6697, 0.5978], ["N", 0.8386, 0.0018, 0.5987], ["N", 0.6681, 0.167, 0.5992], ["N", 0.8406, 0.5034, 0.6007], ["N", 0.0098, 0.8408, 0.599], ["N", 0.0045, 0.3363, 0.5984], ["Ga", 0.166, 0.6667, 0.5569], ["Ga", 0.3335, 0.9991, 0.5557], ["Ga", 0.1677, 0.1676, 0.5554], ["Ga", 0.3349, 0.5005, 0.556], ["Ga", 0.5002, 0.8334, 0.5554], ["Ga", 0.5021, 0.3344, 0.556], ["Ga", 0.6673, 0.6668, 0.5557], ["Ga", 0.8339, 0.0005, 0.556], ["Ga", 0.6666, 0.1669, 0.5565], ["Ga", 0.8342, 0.4998, 0.5569], ["Ga", 0.0017, 0.8344, 0.5561], ["Ga", 0.0001, 0.334, 0.5561], ["N", 0.0, 0.5, 0.5422], ["N", 0.1667, 0.8333, 0.5422], ["N", 0.0, 0.0, 0.5422], ["N", 0.1667, 0.3333, 0.5422], ["N", 0.3333, 0.6667, 0.5422], ["N", 0.3333, 0.1667, 0.5422], ["N", 0.5, 0.5, 0.5422], ["N", 0.6667, 0.8333, 0.5422], ["N", 0.5, 0.0, 0.5422], ["N", 0.6667, 0.3333, 0.5422], ["N", 0.8333, 0.6667, 0.5422], ["N", 0.8333, 0.1667, 0.5422], ["Ga", 0.0, 0.5, 0.4994], ["Ga", 0.1667, 0.8333, 0.4994], ["Ga", 0.0, 0.0, 0.4994], ["Ga", 0.1667, 0.3333, 0.4994], ["Ga", 0.3333, 0.6667, 0.4994], ["Ga", 0.3333, 0.1667, 0.4994], ["Ga", 0.5, 0.5, 0.4994], ["Ga", 0.6667, 0.8333, 0.4994], ["Ga", 0.5, 0.0, 0.4994], ["Ga", 0.6667, 0.3333, 0.4994], ["Ga", 0.8333, 0.6667, 0.4994], ["Ga", 0.8333, 0.1667, 0.4994], ["N", 0.1667, 0.6667, 0.4854], ["N", 0.3333, 1.0, 0.4854], ["N", 0.1667, 0.1667, 0.4854], ["N", 0.3333, 0.5, 0.4854], ["N", 0.5, 0.8333, 0.4854], ["N", 0.5, 0.3333, 0.4854], ["N", 0.6667, 0.6667, 0.4854], ["N", 0.8333, 1.0, 0.4854], ["N", 0.6667, 0.1667, 0.4854], ["N", 0.8333, 0.5, 0.4854], ["N", 0.0, 0.8333, 0.4854], ["N", 1.0, 0.3333, 0.4854], ["Ga", 0.1667, 0.6667, 0.4427], ["Ga", 0.3333, 1.0, 0.4427], ["Ga", 0.1667, 0.1667, 0.4427], ["Ga", 0.3333, 0.5, 0.4427], ["Ga", 0.5, 0.8333, 0.4427], ["Ga", 0.5, 0.3333, 0.4427], ["Ga", 0.6667, 0.6667, 0.4427], ["Ga", 0.8333, 1.0, 0.4427], ["Ga", 0.6667, 0.1667, 0.4427], ["Ga", 0.8333, 0.5, 0.4427], ["Ga", 0.0, 0.8333, 0.4427], ["Ga", 1.0, 0.3333, 0.4427], ["N", 0.0, 0.5, 0.4287], ["N", 0.1667, 0.8333, 0.4287], ["N", 0.0, 0.0, 0.4287], ["N", 0.1667, 0.3333, 0.4287], ["N", 0.3333, 0.6667, 0.4287], ["N", 0.3333, 0.1667, 0.4287], ["N", 0.5, 0.5, 0.4287], ["N", 0.6667, 0.8333, 0.4287], ["N", 0.5, 0.0, 0.4287], ["N", 0.6667, 0.3333, 0.4287], ["N", 0.8333, 0.6667, 0.4287], ["N", 0.8333, 0.1667, 0.4287], ["Ga", 0.0, 0.5, 0.3859], ["Ga", 0.1667, 0.8333, 0.3859], ["Ga", 0.0, 0.0, 0.3859], ["Ga", 0.1667, 0.3333, 0.3859], ["Ga", 0.3333, 0.6667, 0.3859], ["Ga", 0.3333, 0.1667, 0.3859], ["Ga", 0.5, 0.5, 0.3859], ["Ga", 0.6667, 0.8333, 0.3859], ["Ga", 0.5, 0.0, 0.3859], ["Ga", 0.6667, 0.3333, 0.3859], ["Ga", 0.8333, 0.6667, 0.3859], ["Ga", 0.8333, 0.1667, 0.3859], ["N", 0.1667, 0.6667, 0.372], ["N", 0.3333, 1.0, 0.372], ["N", 0.1667, 0.1667, 0.372], ["N", 0.3333, 0.5, 0.372], ["N", 0.5, 0.8333, 0.372], ["N", 0.5, 0.3333, 0.372], ["N", 0.6667, 0.6667, 0.372], ["N", 0.8333, 1.0, 0.372], ["N", 0.6667, 0.1667, 0.372], ["N", 0.8333, 0.5, 0.372], ["N", 0.0, 0.8333, 0.372], ["N", 1.0, 0.3333, 0.372], ["H", 0.3333, 1.0, 0.3497], ["H", 0.1667, 0.1667, 0.3497], ["H", 0.3333, 0.5, 0.3497], ["H", 0.5, 0.8333, 0.3497], ["H", 0.6667, 0.6667, 0.3497], ["H", 0.6667, 0.1667, 0.3497], ["H", 0.8333, 0.5, 0.3497], ["H", 0.0, 0.8333, 0.3497], ["H", 1.0, 0.3333, 0.3497], ["Ga", 0.9986, 0.5006, 0.9973], ["Ga", 0.1636, 0.8339, 0.9995], ["Ga", 0.9962, 0.9984, 0.9999], ["Ga", 0.1635, 0.3316, 0.0008], ["Ga", 0.3329, 0.6664, 0.9992], ["Ga", 0.3318, 0.1625, 0.0014], ["Ga", 0.5014, 0.4949, 0.0029], ["Ga", 0.6605, 0.8271, 0.9998], ["Ga", 0.4997, 0.9959, 0.0], ["Ga", 0.6668, 0.3274, 0.0007], ["Ga", 0.8347, 0.6701, 0.0017], ["Ga", 0.8315, 0.1665, 0.0015], ["N", 0.1656, 0.6674, 0.0128], ["N", 0.3337, 0.9967, 0.0138], ["N", 0.1652, 0.1653, 0.0137], ["N", 0.3326, 0.4974, 0.0133], ["N", 0.4972, 0.8299, 0.0143], ["N", 0.4987, 0.327, 0.0152], ["N", 0.6648, 0.6649, 0.0152], ["N", 0.8277, 0.9955, 0.0135], ["N", 0.6645, 0.1615, 0.015], ["N", 0.8316, 0.4992, 0.013], ["N", 0.0005, 0.8357, 0.015], ["N", 0.9987, 0.3346, 0.0142], ["Ga", 0.1664, 0.6667, 0.0559], ["Ga", 0.3335, 0.9991, 0.0566], ["Ga", 0.1663, 0.1664, 0.0567], ["Ga", 0.333, 0.5, 0.0566], ["Ga", 0.4997, 0.8328, 0.0567], ["Ga", 0.5001, 0.3322, 0.0574], ["Ga", 0.6669, 0.6671, 0.0573], ["Ga", 0.8324, 0.9989, 0.0565], ["Ga", 0.6662, 0.1657, 0.0572], ["Ga", 0.8337, 0.4999, 0.0562], ["Ga", 0.0007, 0.8341, 0.0571], ["Ga", 0.9998, 0.3342, 0.0567], ["N", 0.0, 0.5, 0.0707], ["N", 0.1667, 0.8333, 0.0707], ["N", 0.0, 0.0, 0.0707], ["N", 0.1667, 0.3333, 0.0707], ["N", 0.3333, 0.6667, 0.0707], ["N", 0.3333, 0.1667, 0.0707], ["N", 0.5, 0.5, 0.0707], ["N", 0.6667, 0.8333, 0.0707], ["N", 0.5, 0.0, 0.0707], ["N", 0.6667, 0.3333, 0.0707], ["N", 0.8333, 0.6667, 0.0707], ["N", 0.8333, 0.1667, 0.0707], ["Ga", 0.0, 0.5, 0.1135], ["Ga", 0.1667, 0.8333, 0.1135], ["Ga", 0.0, 0.0, 0.1135], ["Ga", 0.1667, 0.3333, 0.1135], ["Ga", 0.3333, 0.6667, 0.1135], ["Ga", 0.3333, 0.1667, 0.1135], ["Ga", 0.5, 0.5, 0.1135], ["Ga", 0.6667, 0.8333, 0.1135], ["Ga", 0.5, 0.0, 0.1135], ["Ga", 0.6667, 0.3333, 0.1135], ["Ga", 0.8333, 0.6667, 0.1135], ["Ga", 0.8333, 0.1667, 0.1135], ["N", 0.1667, 0.6667, 0.1274], ["N", 0.3333, 1.0, 0.1274], ["N", 0.1667, 0.1667, 0.1274], ["N", 0.3333, 0.5, 0.1274], ["N", 0.5, 0.8333, 0.1274], ["N", 0.5, 0.3333, 0.1274], ["N", 0.6667, 0.6667, 0.1274], ["N", 0.8333, 1.0, 0.1274], ["N", 0.6667, 0.1667, 0.1274], ["N", 0.8333, 0.5, 0.1274], ["N", 0.0, 0.8333, 0.1274], ["N", 1.0, 0.3333, 0.1274], ["Ga", 0.1667, 0.6667, 0.1702], ["Ga", 0.3333, 1.0, 0.1702], ["Ga", 0.1667, 0.1667, 0.1702], ["Ga", 0.3333, 0.5, 0.1702], ["Ga", 0.5, 0.8333, 0.1702], ["Ga", 0.5, 0.3333, 0.1702], ["Ga", 0.6667, 0.6667, 0.1702], ["Ga", 0.8333, 1.0, 0.1702], ["Ga", 0.6667, 0.1667, 0.1702], ["Ga", 0.8333, 0.5, 0.1702], ["Ga", 0.0, 0.8333, 0.1702], ["Ga", 1.0, 0.3333, 0.1702], ["N", 0.0, 0.5, 0.1842], ["N", 0.1667, 0.8333, 0.1842], ["N", 0.0, 0.0, 0.1842], ["N", 0.1667, 0.3333, 0.1842], ["N", 0.3333, 0.6667, 0.1842], ["N", 0.3333, 0.1667, 0.1842], ["N", 0.5, 0.5, 0.1842], ["N", 0.6667, 0.8333, 0.1842], ["N", 0.5, 0.0, 0.1842], ["N", 0.6667, 0.3333, 0.1842], ["N", 0.8333, 0.6667, 0.1842], ["N", 0.8333, 0.1667, 0.1842], ["Ga", 0.0, 0.5, 0.2269], ["Ga", 0.1667, 0.8333, 0.2269], ["Ga", 0.0, 0.0, 0.2269], ["Ga", 0.1667, 0.3333, 0.2269], ["Ga", 0.3333, 0.6667, 0.2269], ["Ga", 0.3333, 0.1667, 0.2269], ["Ga", 0.5, 0.5, 0.2269], ["Ga", 0.6667, 0.8333, 0.2269], ["Ga", 0.5, 0.0, 0.2269], ["Ga", 0.6667, 0.3333, 0.2269], ["Ga", 0.8333, 0.6667, 0.2269], ["Ga", 0.8333, 0.1667, 0.2269], ["N", 0.1667, 0.6667, 0.2409], ["N", 0.3333, 1.0, 0.2409], ["N", 0.1667, 0.1667, 0.2409], ["N", 0.3333, 0.5, 0.2409], ["N", 0.5, 0.8333, 0.2409], ["N", 0.5, 0.3333, 0.2409], ["N", 0.6667, 0.6667, 0.2409], ["N", 0.8333, 1.0, 0.2409], ["N", 0.6667, 0.1667, 0.2409], ["N", 0.8333, 0.5, 0.2409], ["N", 0.0, 0.8333, 0.2409], ["N", 1.0, 0.3333, 0.2409], ["H", 0.3333, 1.0, 0.2632], ["H", 0.1667, 0.1667, 0.2632], ["H", 0.3333, 0.5, 0.2632], ["H", 0.5, 0.8333, 0.2632], ["H", 0.6667, 0.6667, 0.2632], ["H", 0.6667, 0.1667, 0.2632], ["H", 0.8333, 0.5, 0.2632], ["H", 0.0, 0.8333, 0.2632], ["H", 1.0, 0.3333, 0.2632], ["Al", 0.5639, 0.3427, 0.8288], ["Al", 0.4875, 0.7313, 0.7833], ["Al", 0.2006, 0.7288, 0.8426], ["O", 0.3843, 0.3034, 0.7546], ["O", 0.9398, 0.3328, 0.8079], ["O", 0.4231, 0.8449, 0.7785], ["O", 0.6373, 0.8415, 0.7627], ["O", 0.1728, 0.6265, 0.7526], ["O", 0.5124, 0.4573, 0.8059], ["O", 0.7676, 0.9388, 0.8642], ["O", 0.8353, 0.1745, 0.9606], ["O", 0.5572, 0.5128, 0.6519], ["O", 0.8015, 0.2549, 0.7053], ["Al", 0.8139, 0.943, 0.77], ["Al", 0.7837, 0.711, 0.7272], ["Al", 0.4891, 0.4809, 0.8932], ["Al", 0.0006, 0.5507, 0.922], ["O", 0.6163, 0.0516, 0.8181], ["O", 0.3172, 0.9875, 0.7753], ["O", 0.8615, 0.0176, 0.8041], ["Al", 0.4688, 0.1869, 0.8884], ["O", 0.2783, 0.2501, 0.696], ["Al", 0.291, 0.8372, 0.7534], ["Sm", 0.5412, 0.8538, 0.854], ["Al", 0.5135, 0.8365, 0.9375], ["O", 0.6143, 0.7751, 0.9597], ["O", 0.01, 0.5101, 0.9584], ["O", 0.1537, 0.0864, 0.7505], ["Al", 0.2496, 0.5277, 0.7405], ["O", 0.8807, 0.8407, 0.7548], ["O", 0.4778, 0.6243, 0.8706], ["O", 0.3529, 0.1695, 0.9602], ["O", 0.1275, 0.8085, 0.8651], ["O", 0.7003, 0.3422, 0.6554], ["Al", 0.8177, 0.9849, 0.9012], ["Al", 0.0156, 0.8703, 0.6673], ["Al", 0.1245, 0.1924, 0.6736], ["O", 0.1767, 0.3443, 0.6518], ["O", 0.4562, 0.1842, 0.8075], ["O", 0.8245, 0.227, 0.8582], ["O", 0.358, 0.0203, 0.9058], ["Al", 0.9878, 0.1722, 0.9458], ["O", 0.1429, 0.33, 0.9592], ["O", 0.9582, 0.6874, 0.9183], ["O", 0.2071, 0.1784, 0.804], ["O", 0.8393, 0.1752, 0.6518], ["Al", 0.0197, 0.6318, 0.7432], ["O", 0.2597, 0.5393, 0.7029], ["O", 0.6457, 0.8051, 0.6505], ["O", 0.6289, 0.3431, 0.722], ["O", 0.6407, 0.2815, 0.9613], ["Al", 0.0484, 0.9205, 0.7376], ["Al", 0.7462, 0.4718, 0.7441], ["O", 0.5005, 0.6937, 0.8189], ["O", 0.6624, 0.5659, 0.7534], ["O", 0.0413, 0.1563, 0.8492], ["O", 0.1782, 0.8781, 0.6565], ["O", 0.6509, 0.5909, 0.9124], ["O", 0.5159, 0.9808, 0.9594], ["O", 0.4038, 0.8448, 0.7238], ["O", 0.8906, 0.5026, 0.7671], ["O", 0.6736, 0.9776, 0.7102], ["Al", 0.4914, 0.4731, 0.7686], ["O", 0.4073, 0.5769, 0.7618], ["O", 0.3206, 0.6487, 0.6516], ["O", 0.2199, 0.5993, 0.8587], ["O", 0.6614, 0.6878, 0.7011], ["O", 0.0116, 0.4693, 0.6575], ["Sm", 0.0472, 0.3442, 0.8709], ["Al", 0.6693, 0.1275, 0.941], ["Al", 0.2205, 0.2127, 0.8416], ["Al", 0.2046, 0.9709, 0.8826], ["O", 0.3595, 0.8744, 0.8327], ["O", 0.6033, 0.1052, 0.7526], ["Al", 0.5685, 0.9388, 0.7436], ["Sm", 0.5023, 0.3283, 0.6822], ["Al", 0.9059, 0.9885, 0.8388], ["O", 0.0155, 0.1748, 0.7016], ["O", 0.8588, 0.7265, 0.6517], ["O", 0.0315, 0.6397, 0.8215], ["Al", 0.4478, 0.5231, 0.8366], ["O", 0.4711, 0.3198, 0.9108], ["O", 0.2648, 0.3907, 0.8436], ["O", 0.8195, 0.6302, 0.8618], ["O", 0.3458, 0.4842, 0.9133], ["O", 0.4606, 0.9478, 0.6512], ["O", 0.8829, 0.1033, 0.7519], ["Al", 0.3617, 0.0168, 0.6662], ["O", 0.1545, 0.5353, 0.9118], ["O", 0.3416, 0.6599, 0.9589], ["Al", 0.9832, 0.8541, 0.9388], ["Al", 0.224, 0.2472, 0.7322], ["O", 0.8517, 0.8481, 0.9119], ["Al", 0.1865, 0.4983, 0.6685], ["Al", 0.6189, 0.1798, 0.7187], ["O", 0.6787, 0.9814, 0.9211], ["Al", 0.7569, 0.2193, 0.8231], ["O", 0.5945, 0.2522, 0.8601], ["Al", 0.6641, 0.6539, 0.9481], ["Al", 0.4471, 0.008, 0.8035], ["Al", 0.3165, 0.1491, 0.7802], ["Al", 0.2651, 0.0174, 0.938], ["O", 0.1489, 0.8766, 0.9608], ["O", 0.4671, 0.1102, 0.6961], ["O", 0.1227, 0.8136, 0.7421], ["O", 0.0472, 0.0335, 0.652], ["O", 0.9914, 0.0206, 0.9597], ["Al", 0.5131, 0.3199, 0.9475], ["O", 0.6296, 0.1931, 0.9096], ["O", 0.2946, 0.1343, 0.8646], ["Al", 0.8198, 0.6822, 0.8967], ["O", 0.8739, 0.6091, 0.7216], ["Sm", 0.0415, 0.2228, 0.7879], ["Sm", 0.4933, 0.8072, 0.6827], ["Al", 0.9124, 0.4772, 0.8042], ["Al", 0.6861, 0.6813, 0.6642], ["Al", 0.3256, 0.6132, 0.8899], ["O", 0.5449, 0.4834, 0.9635], ["O", 0.9615, 0.1606, 0.9082], ["O", 0.1214, 0.9811, 0.9146], ["Al", 0.9684, 0.7375, 0.8433], ["O", 0.5115, 0.4252, 0.8576], ["O", 0.1631, 0.3503, 0.7499], ["Al", 0.8383, 0.3152, 0.6683], ["O", 0.8995, 0.426, 0.8954], ["O", 0.9731, 0.8727, 0.7031], ["O", 0.4303, 0.7859, 0.9028], ["O", 0.3708, 0.1651, 0.6493], ["O", 0.7376, 0.3751, 0.816], ["Al", 0.8497, 0.1233, 0.7147], ["Al", 0.7447, 0.2909, 0.8819], ["O", 0.834, 0.7223, 0.9632], ["O", 0.9772, 0.8862, 0.832], ["Al", 0.2365, 0.4971, 0.9408]]}, "structure_after_r2scan": {"lattice_angstrom": [[9.567, 5.524, 0.0], [-9.567, 5.524, 0.0], [0.0, 0.0, 45.781]], "sites_fractional": [["Ga", 0.0039, 0.4985, 0.6154], ["Ga", 0.1749, 0.8397, 0.6135], ["Ga", 0.0076, 0.0095, 0.6112], ["Ga", 0.1715, 0.3369, 0.6115], ["Ga", 0.3371, 0.6678, 0.6118], ["Ga", 0.341, 0.1695, 0.6104], ["Ga", 0.5095, 0.5033, 0.612], ["Ga", 0.6696, 0.835, 0.6114], ["Ga", 0.5029, 0.9963, 0.6124], ["Ga", 0.6708, 0.3337, 0.6154], ["Ga", 0.8421, 0.6736, 0.6114], ["Ga", 0.8362, 0.1671, 0.613], ["N", 0.1665, 0.6682, 0.6002], ["N", 0.3378, 0.0001, 0.5978], ["N", 0.1748, 0.1731, 0.5979], ["N", 0.3406, 0.5015, 0.5986], ["N", 0.5027, 0.8321, 0.5977], ["N", 0.509, 0.337, 0.5985], ["N", 0.6747, 0.6702, 0.5976], ["N", 0.8376, 0.0019, 0.5986], ["N", 0.6674, 0.1664, 0.5993], ["N", 0.8398, 0.503, 0.6007], ["N", 0.0092, 0.8409, 0.5988], ["N", 0.0045, 0.3366, 0.5985], ["Ga", 0.1656, 0.6665, 0.5568], ["Ga", 0.3338, 0.9994, 0.5558], ["Ga", 0.1679, 0.168, 0.5556], ["Ga", 0.3345, 0.5001, 0.5561], ["Ga", 0.5002, 0.8334, 0.5557], ["Ga", 0.5022, 0.3343, 0.5562], ["Ga", 0.6675, 0.6671, 0.5557], ["Ga", 0.8336, 0.0005, 0.556], ["Ga", 0.6663, 0.1668, 0.5568], ["Ga", 0.8342, 0.4997, 0.5571], ["Ga", 0.0016, 0.8344, 0.5561], ["Ga", 0.0003, 0.3341, 0.5563], ["N", 0.0, 0.5, 0.5422], ["N", 0.1667, 0.8333, 0.5422], ["N", 0.0, 0.0, 0.5422], ["N", 0.1667, 0.3333, 0.5422], ["N", 0.3333, 0.6667, 0.5422], ["N", 0.3333, 0.1667, 0.5422], ["N", 0.5, 0.5, 0.5422], ["N", 0.6667, 0.8333, 0.5422], ["N", 0.5, 0.0, 0.5422], ["N", 0.6667, 0.3333, 0.5422], ["N", 0.8333, 0.6667, 0.5422], ["N", 0.8333, 0.1667, 0.5422], ["Ga", 0.0, 0.5, 0.4994], ["Ga", 0.1667, 0.8333, 0.4994], ["Ga", 0.0, 0.0, 0.4994], ["Ga", 0.1667, 0.3333, 0.4994], ["Ga", 0.3333, 0.6667, 0.4994], ["Ga", 0.3333, 0.1667, 0.4994], ["Ga", 0.5, 0.5, 0.4994], ["Ga", 0.6667, 0.8333, 0.4994], ["Ga", 0.5, 0.0, 0.4994], ["Ga", 0.6667, 0.3333, 0.4994], ["Ga", 0.8333, 0.6667, 0.4994], ["Ga", 0.8333, 0.1667, 0.4994], ["N", 0.1667, 0.6667, 0.4854], ["N", 0.3333, 1.0, 0.4854], ["N", 0.1667, 0.1667, 0.4854], ["N", 0.3333, 0.5, 0.4854], ["N", 0.5, 0.8333, 0.4854], ["N", 0.5, 0.3333, 0.4854], ["N", 0.6667, 0.6667, 0.4854], ["N", 0.8333, 1.0, 0.4854], ["N", 0.6667, 0.1667, 0.4854], ["N", 0.8333, 0.5, 0.4854], ["N", 0.0, 0.8333, 0.4854], ["N", 1.0, 0.3333, 0.4854], ["Ga", 0.1667, 0.6667, 0.4427], ["Ga", 0.3333, 1.0, 0.4427], ["Ga", 0.1667, 0.1667, 0.4427], ["Ga", 0.3333, 0.5, 0.4427], ["Ga", 0.5, 0.8333, 0.4427], ["Ga", 0.5, 0.3333, 0.4427], ["Ga", 0.6667, 0.6667, 0.4427], ["Ga", 0.8333, 1.0, 0.4427], ["Ga", 0.6667, 0.1667, 0.4427], ["Ga", 0.8333, 0.5, 0.4427], ["Ga", 0.0, 0.8333, 0.4427], ["Ga", 1.0, 0.3333, 0.4427], ["N", 0.0, 0.5, 0.4287], ["N", 0.1667, 0.8333, 0.4287], ["N", 0.0, 0.0, 0.4287], ["N", 0.1667, 0.3333, 0.4287], ["N", 0.3333, 0.6667, 0.4287], ["N", 0.3333, 0.1667, 0.4287], ["N", 0.5, 0.5, 0.4287], ["N", 0.6667, 0.8333, 0.4287], ["N", 0.5, 0.0, 0.4287], ["N", 0.6667, 0.3333, 0.4287], ["N", 0.8333, 0.6667, 0.4287], ["N", 0.8333, 0.1667, 0.4287], ["Ga", 0.0, 0.5, 0.3859], ["Ga", 0.1667, 0.8333, 0.3859], ["Ga", 0.0, 0.0, 0.3859], ["Ga", 0.1667, 0.3333, 0.3859], ["Ga", 0.3333, 0.6667, 0.3859], ["Ga", 0.3333, 0.1667, 0.3859], ["Ga", 0.5, 0.5, 0.3859], ["Ga", 0.6667, 0.8333, 0.3859], ["Ga", 0.5, 0.0, 0.3859], ["Ga", 0.6667, 0.3333, 0.3859], ["Ga", 0.8333, 0.6667, 0.3859], ["Ga", 0.8333, 0.1667, 0.3859], ["N", 0.1667, 0.6667, 0.372], ["N", 0.3333, 1.0, 0.372], ["N", 0.1667, 0.1667, 0.372], ["N", 0.3333, 0.5, 0.372], ["N", 0.5, 0.8333, 0.372], ["N", 0.5, 0.3333, 0.372], ["N", 0.6667, 0.6667, 0.372], ["N", 0.8333, 1.0, 0.372], ["N", 0.6667, 0.1667, 0.372], ["N", 0.8333, 0.5, 0.372], ["N", 0.0, 0.8333, 0.372], ["N", 1.0, 0.3333, 0.372], ["H", 0.3333, 1.0, 0.3497], ["H", 0.1667, 0.1667, 0.3497], ["H", 0.3333, 0.5, 0.3497], ["H", 0.5, 0.8333, 0.3497], ["H", 0.6667, 0.6667, 0.3497], ["H", 0.6667, 0.1667, 0.3497], ["H", 0.8333, 0.5, 0.3497], ["H", 0.0, 0.8333, 0.3497], ["H", 1.0, 0.3333, 0.3497], ["Ga", 0.9964, 0.5011, 0.9972], ["Ga", 0.1595, 0.8347, 0.999], ["Ga", 0.9924, 0.9986, 0.0003], ["Ga", 0.1603, 0.3317, 0.0004], ["Ga", 0.3294, 0.6667, 0.999], ["Ga", 0.3285, 0.1618, 0.0009], ["Ga", 0.4973, 0.4936, 0.0027], ["Ga", 0.6565, 0.8267, 1.0], ["Ga", 0.4956, 0.9956, 0.0007], ["Ga", 0.6628, 0.3277, 0.0011], ["Ga", 0.8302, 0.67, 0.002], ["Ga", 0.8272, 0.1663, 0.0016], ["N", 0.1624, 0.6682, 0.0128], ["N", 0.3295, 0.9963, 0.0138], ["N", 0.1628, 0.1659, 0.0136], ["N", 0.3292, 0.4975, 0.0131], ["N", 0.4938, 0.8294, 0.0146], ["N", 0.4948, 0.3263, 0.0154], ["N", 0.6603, 0.6641, 0.0155], ["N", 0.8238, 0.9956, 0.0139], ["N", 0.6611, 0.1618, 0.0153], ["N", 0.8297, 0.4997, 0.0129], ["N", 0.9969, 0.8357, 0.0151], ["N", 0.9956, 0.3347, 0.0141], ["Ga", 0.1659, 0.6671, 0.0557], ["Ga", 0.3328, 0.9991, 0.0565], ["Ga", 0.1663, 0.1668, 0.0565], ["Ga", 0.3325, 0.5, 0.0564], ["Ga", 0.4993, 0.8327, 0.0568], ["Ga", 0.4995, 0.3321, 0.0574], ["Ga", 0.6662, 0.6671, 0.0574], ["Ga", 0.8317, 0.999, 0.0565], ["Ga", 0.6659, 0.1657, 0.0573], ["Ga", 0.8337, 0.5, 0.0561], ["Ga", 0.0004, 0.8341, 0.057], ["Ga", 0.9995, 0.3343, 0.0565], ["N", 0.0, 0.5, 0.0707], ["N", 0.1667, 0.8333, 0.0707], ["N", 0.0, 0.0, 0.0707], ["N", 0.1667, 0.3333, 0.0707], ["N", 0.3333, 0.6667, 0.0707], ["N", 0.3333, 0.1667, 0.0707], ["N", 0.5, 0.5, 0.0707], ["N", 0.6667, 0.8333, 0.0707], ["N", 0.5, 0.0, 0.0707], ["N", 0.6667, 0.3333, 0.0707], ["N", 0.8333, 0.6667, 0.0707], ["N", 0.8333, 0.1667, 0.0707], ["Ga", 0.0, 0.5, 0.1135], ["Ga", 0.1667, 0.8333, 0.1135], ["Ga", 0.0, 0.0, 0.1135], ["Ga", 0.1667, 0.3333, 0.1135], ["Ga", 0.3333, 0.6667, 0.1135], ["Ga", 0.3333, 0.1667, 0.1135], ["Ga", 0.5, 0.5, 0.1135], ["Ga", 0.6667, 0.8333, 0.1135], ["Ga", 0.5, 0.0, 0.1135], ["Ga", 0.6667, 0.3333, 0.1135], ["Ga", 0.8333, 0.6667, 0.1135], ["Ga", 0.8333, 0.1667, 0.1135], ["N", 0.1667, 0.6667, 0.1274], ["N", 0.3333, 1.0, 0.1274], ["N", 0.1667, 0.1667, 0.1274], ["N", 0.3333, 0.5, 0.1274], ["N", 0.5, 0.8333, 0.1274], ["N", 0.5, 0.3333, 0.1274], ["N", 0.6667, 0.6667, 0.1274], ["N", 0.8333, 1.0, 0.1274], ["N", 0.6667, 0.1667, 0.1274], ["N", 0.8333, 0.5, 0.1274], ["N", 0.0, 0.8333, 0.1274], ["N", 1.0, 0.3333, 0.1274], ["Ga", 0.1667, 0.6667, 0.1702], ["Ga", 0.3333, 1.0, 0.1702], ["Ga", 0.1667, 0.1667, 0.1702], ["Ga", 0.3333, 0.5, 0.1702], ["Ga", 0.5, 0.8333, 0.1702], ["Ga", 0.5, 0.3333, 0.1702], ["Ga", 0.6667, 0.6667, 0.1702], ["Ga", 0.8333, 1.0, 0.1702], ["Ga", 0.6667, 0.1667, 0.1702], ["Ga", 0.8333, 0.5, 0.1702], ["Ga", 0.0, 0.8333, 0.1702], ["Ga", 1.0, 0.3333, 0.1702], ["N", 0.0, 0.5, 0.1842], ["N", 0.1667, 0.8333, 0.1842], ["N", 0.0, 0.0, 0.1842], ["N", 0.1667, 0.3333, 0.1842], ["N", 0.3333, 0.6667, 0.1842], ["N", 0.3333, 0.1667, 0.1842], ["N", 0.5, 0.5, 0.1842], ["N", 0.6667, 0.8333, 0.1842], ["N", 0.5, 0.0, 0.1842], ["N", 0.6667, 0.3333, 0.1842], ["N", 0.8333, 0.6667, 0.1842], ["N", 0.8333, 0.1667, 0.1842], ["Ga", 0.0, 0.5, 0.2269], ["Ga", 0.1667, 0.8333, 0.2269], ["Ga", 0.0, 0.0, 0.2269], ["Ga", 0.1667, 0.3333, 0.2269], ["Ga", 0.3333, 0.6667, 0.2269], ["Ga", 0.3333, 0.1667, 0.2269], ["Ga", 0.5, 0.5, 0.2269], ["Ga", 0.6667, 0.8333, 0.2269], ["Ga", 0.5, 0.0, 0.2269], ["Ga", 0.6667, 0.3333, 0.2269], ["Ga", 0.8333, 0.6667, 0.2269], ["Ga", 0.8333, 0.1667, 0.2269], ["N", 0.1667, 0.6667, 0.2409], ["N", 0.3333, 1.0, 0.2409], ["N", 0.1667, 0.1667, 0.2409], ["N", 0.3333, 0.5, 0.2409], ["N", 0.5, 0.8333, 0.2409], ["N", 0.5, 0.3333, 0.2409], ["N", 0.6667, 0.6667, 0.2409], ["N", 0.8333, 1.0, 0.2409], ["N", 0.6667, 0.1667, 0.2409], ["N", 0.8333, 0.5, 0.2409], ["N", 0.0, 0.8333, 0.2409], ["N", 1.0, 0.3333, 0.2409], ["H", 0.3333, 1.0, 0.2632], ["H", 0.1667, 0.1667, 0.2632], ["H", 0.3333, 0.5, 0.2632], ["H", 0.5, 0.8333, 0.2632], ["H", 0.6667, 0.6667, 0.2632], ["H", 0.6667, 0.1667, 0.2632], ["H", 0.8333, 0.5, 0.2632], ["H", 0.0, 0.8333, 0.2632], ["H", 1.0, 0.3333, 0.2632], ["Al", 0.5496, 0.3444, 0.8296], ["Al", 0.4767, 0.7293, 0.7844], ["Al", 0.2005, 0.7379, 0.8431], ["O", 0.3699, 0.3018, 0.7542], ["O", 0.9312, 0.3433, 0.8143], ["O", 0.4151, 0.8447, 0.779], ["O", 0.6276, 0.8375, 0.7641], ["O", 0.1627, 0.6235, 0.753], ["O", 0.5, 0.4575, 0.8066], ["O", 0.7656, 0.9406, 0.8654], ["O", 0.8261, 0.1732, 0.9608], ["O", 0.5566, 0.515, 0.6512], ["O", 0.7926, 0.2486, 0.7057], ["Al", 0.8051, 0.9353, 0.771], ["Al", 0.7621, 0.6954, 0.7295], ["Al", 0.4716, 0.4801, 0.8941], ["Al", 0.9877, 0.5552, 0.922], ["O", 0.6145, 0.059, 0.8171], ["O", 0.3143, 0.9927, 0.7747], ["O", 0.8705, 0.9836, 0.8056], ["Al", 0.4412, 0.1852, 0.8875], ["O", 0.2611, 0.2422, 0.6967], ["Al", 0.2814, 0.837, 0.7546], ["Sm", 0.5344, 0.8614, 0.8557], ["Al", 0.5017, 0.835, 0.9382], ["O", 0.6036, 0.7734, 0.9602], ["O", 0.0177, 0.5147, 0.9579], ["O", 0.1391, 0.0829, 0.7521], ["Al", 0.2394, 0.5257, 0.7409], ["O", 0.8679, 0.8369, 0.7527], ["O", 0.4677, 0.6242, 0.8718], ["O", 0.3469, 0.166, 0.9599], ["O", 0.128, 0.7976, 0.8696], ["O", 0.6965, 0.3388, 0.6555], ["Al", 0.807, 0.9859, 0.9026], ["Al", 0.0178, 0.8711, 0.6664], ["Al", 0.1077, 0.1846, 0.6745], ["O", 0.167, 0.3387, 0.6525], ["O", 0.4514, 0.1893, 0.807], ["O", 0.7992, 0.2179, 0.8618], ["O", 0.3345, 0.0195, 0.9039], ["Al", 0.98, 0.1725, 0.946], ["O", 0.1323, 0.3312, 0.9592], ["O", 0.9403, 0.6873, 0.9186], ["O", 0.2003, 0.1754, 0.8048], ["O", 0.8398, 0.1751, 0.6519], ["Al", 0.0091, 0.6298, 0.7457], ["O", 0.2568, 0.541, 0.7031], ["O", 0.6473, 0.8051, 0.6507], ["O", 0.6234, 0.3394, 0.7239], ["O", 0.6363, 0.2831, 0.9621], ["Al", 0.0406, 0.9182, 0.7379], ["Al", 0.7363, 0.4652, 0.7468], ["O", 0.4928, 0.6958, 0.8198], ["O", 0.6478, 0.5573, 0.755], ["O", 0.0312, 0.1702, 0.8464], ["O", 0.1783, 0.8783, 0.6553], ["O", 0.6355, 0.588, 0.9128], ["O", 0.5088, 0.9794, 0.9605], ["O", 0.3933, 0.8441, 0.7249], ["O", 0.8818, 0.5007, 0.7698], ["O", 0.6666, 0.9711, 0.712], ["Al", 0.4749, 0.4678, 0.7695], ["O", 0.3965, 0.5758, 0.7624], ["O", 0.3111, 0.6405, 0.6509], ["O", 0.2206, 0.6067, 0.8575], ["O", 0.6529, 0.6768, 0.701], ["O", 0.0059, 0.4666, 0.6579], ["Sm", 0.0342, 0.3556, 0.8697], ["Al", 0.658, 0.1262, 0.9418], ["Al", 0.2134, 0.2222, 0.8414], ["Al", 0.1686, 0.9713, 0.88], ["O", 0.3528, 0.886, 0.8323], ["O", 0.597, 0.1031, 0.7532], ["Al", 0.5585, 0.9354, 0.745], ["Sm", 0.4915, 0.3316, 0.6844], ["Al", 0.9091, 0.9922, 0.8424], ["O", 0.0045, 0.1684, 0.7039], ["O", 0.8589, 0.7254, 0.6518], ["O", 0.0245, 0.6533, 0.823], ["Al", 0.4385, 0.527, 0.8372], ["O", 0.4548, 0.3201, 0.9112], ["O", 0.255, 0.3978, 0.8414], ["O", 0.8082, 0.6487, 0.8612], ["O", 0.3242, 0.4827, 0.9133], ["O", 0.4577, 0.946, 0.6513], ["O", 0.8676, 0.0994, 0.755], ["Al", 0.3602, 0.0166, 0.6663], ["O", 0.1392, 0.5417, 0.9102], ["O", 0.3309, 0.6618, 0.9588], ["Al", 0.9694, 0.8547, 0.9394], ["Al", 0.2014, 0.2394, 0.7325], ["O", 0.8304, 0.8443, 0.9143], ["Al", 0.179, 0.4942, 0.6689], ["Al", 0.6108, 0.1764, 0.7194], ["O", 0.6658, 0.9818, 0.9211], ["Al", 0.74, 0.227, 0.8269], ["O", 0.5768, 0.2483, 0.8609], ["Al", 0.6547, 0.6534, 0.9484], ["Al", 0.4444, 0.0152, 0.8028], ["Al", 0.3074, 0.1494, 0.78], ["Al", 0.2492, 0.0164, 0.9365], ["O", 0.1379, 0.8773, 0.9605], ["O", 0.4603, 0.1078, 0.6967], ["O", 0.1091, 0.81, 0.7463], ["O", 0.0403, 0.0317, 0.6516], ["O", 0.9825, 0.0216, 0.9605], ["Al", 0.5073, 0.3165, 0.9468], ["O", 0.6079, 0.1906, 0.9119], ["O", 0.28, 0.1432, 0.8651], ["Al", 0.8024, 0.6847, 0.8971], ["O", 0.8623, 0.6051, 0.7241], ["Sm", 0.03, 0.2234, 0.7911], ["Sm", 0.4822, 0.7939, 0.6842], ["Al", 0.9026, 0.4858, 0.8076], ["Al", 0.687, 0.6811, 0.6642], ["Al", 0.3149, 0.616, 0.8901], ["O", 0.5393, 0.4809, 0.9636], ["O", 0.9515, 0.1592, 0.9086], ["O", 0.1014, 0.982, 0.9148], ["Al", 0.9731, 0.7465, 0.8487], ["O", 0.4966, 0.4243, 0.8585], ["O", 0.149, 0.349, 0.7503], ["Al", 0.8322, 0.3108, 0.6688], ["O", 0.8763, 0.4292, 0.8966], ["O", 0.9936, 0.8835, 0.7021], ["O", 0.4193, 0.7864, 0.9037], ["O", 0.3689, 0.1644, 0.6495], ["O", 0.7274, 0.3847, 0.8188], ["Al", 0.8389, 0.1186, 0.7172], ["Al", 0.7223, 0.2871, 0.8846], ["O", 0.8242, 0.7226, 0.964], ["O", 0.0164, 0.9228, 0.8514], ["Al", 0.2122, 0.5006, 0.9408]]}, "definitions": "The barrier for holes is the channel's valence edge less the insulator's, and that for electrons is the insulator's conduction edge less the channel's. By our own rule, the glass's valence edge passes over one filled level for every 20 anions, which in oxides usually puts it 0.2 to 0.7 eV under the highest, and with nitrogen can put it further. Its conduction edge passes over up to as many empty levels that are spread over fewer than ten atoms.", "run_times": ["r²SCAN and HSE06 on the channel's crystal in our DFT code (4 atoms): 11 s on 16 vCPUs (Intel Xeon).", "melt, quench and vibrations of the glass with PET-MAD, 6 runs (120 atoms): 2,503 to 2,687 s each on 4 vCPUs (AMD EPYC).", "r²SCAN relaxation of the glass in our DFT code, 6 runs (120 atoms): 153 to 387 s each on 16 vCPUs (AMD EPYC, Intel Xeon).", "levels of the glass in our DFT code, once with HSE06 and twice with dielectric-dependent PBE0, 6 runs (120 atoms): 153 to 725 s each on 16 vCPUs (AMD EPYC, Intel Xeon).", "melt and quench of the insulator on the channel with PET-MAD, 10 runs (302 atoms): 1,101 to 1,780 s each on 16 vCPUs (AMD EPYC, Intel Xeon).", "r²SCAN relaxation of the stack in our DFT code, 10 runs (392 atoms): 353 to 1,156 s each on 16 vCPUs (AMD EPYC, Intel Xeon)."]}